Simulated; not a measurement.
{"material": "AlN with Sr on 25% of the cation sites and Hf on 25% of the cation sites, stress-free", "series": ["AlN with 12 X on cation sites and 12 Hf on cation sites, in a cell of 48 formula units, stress-free: the element X changes", "AlN with 12 Sr on cation sites and 12 X on cation sites, in a cell of 48 formula units, stress-free: the element X changes", "AlN with n Sr on cation sites and n Hf on cation sites, in a cell of 48 formula units, stress-free: the number n changes"], "method": "Plane-wave PAW DFT in our DFT code, with static nuclei, in a neutral periodic cell of 48 formula units, Al24Sr12Hf12N48. Structures were searched with the learned potential PET-MAD, which also proposed the steps, and relaxed on r²SCAN+rVV10's forces at the k-point (¼, ¼, ¼). Values in r²SCAN, PBEsol and LDA are each relaxed again in that functional, on its own lattice, and HSE06's are single points on the r²SCAN+rVV10 structures. Energies, gaps and charges are taken on four k-points that include Γ, after a search for lower electronic states, which also tries spin in the main method, and in the others if the gap is narrow. A gap is between the last filled and the first empty level there, a defect's included. The smooth cutoff is centred at 570 eV, or 510 eV in HSE06. The cell's size and c/a are free, and it keeps its hexagonal shape. The cations are in one fixed quasi-random arrangement. Coordinations are Hoppe's effective ones, with their weighted bond lengths. The dopants' and vacancies' sites aren't searched again in the reversed state, so it can differ in energy. Uniform reversal is a climbing elastic band on which the columns of atoms along c are held in step. The atoms are otherwise free. A barrier is its top over the starting state. That top wasn't tested for a second unstable direction, so a lower way may lie beside it. The polarisation is half the charge that a reversal moves along c, by Berry phases. Those phases, and the images' and the reversed state's energies, are at (¼, ¼, ¼). The steepest slope is the field along c at which the band's own path would run downhill throughout. Nothing is relaxed in a field, so it only estimates the intrinsic coercive field. Real films switch by nuclei and moving walls, at lower fields. The free path holds no atoms, and its barrier depends on the cell's size. It was searched with PET-MAD, on which its way between the saddles rests. The other methods have only the saddle that is highest in the main one.", "known_errors": ["The checks against measurements give mean differences, for r²SCAN+rVV10 unless another method is named. Our marks were set beforehand. A value's is in brackets, and changes between compositions or stresses have to be within 50% of their size, with 80% going the right way.", "The polarisation, against the remanent one of AlScN, AlBN, AlYN, AlGdN, GaScN and ZnMgO films: 7% off on 15 values (mark 10%); the changes are 37% off; 6 of 6 go the right way. This met our marks.", "The steepest slope of a uniform reversal's energy against its polarisation, in stress-free cells, against alloy films' coercive fields: 4.0 times as large on 9 values (mark 50%). This missed our marks. In clamped AlScN it's 6 times. Films switch by nuclei and moving walls.", "That slope's relative changes, against those of coercive fields: the changes are 39% off; 12 of 14 go the right way. This met our marks.", "Barriers have no measured values. Other dopants weren't checked, nor the effects of vacancies.", "VASP's r²SCAN+rVV10 differs by 1% on 6 barriers (of 228 meV per formula unit on average).", "In undoped crystals, on 24 barriers (of 409 meV per formula unit on average), the differences from the RPA are 3% for r²SCAN+rVV10, 4% for r²SCAN, 8% for PBEsol, 4% for LDA and 2% for HSE06.", "The free path is searched twice, the second time harder, and the lower sound one is kept. ", "Our DFT code warns that the Berry phases' mesh is coarse, but 2×2×4 k-points changed 7 polarisations by 0.2% at most.", "Another quasi-random arrangement of the dopants changed 12 uniform barriers by 4% on average, and 19 meV per formula unit at most."], "doubts": ["Some of these results are doubtful; see the notes after them."], "starting_state": {"r²SCAN+rVV10": {"a_A": 3.451, "c_A": 5.259, "c_over_a": 1.524, "mean_u": 0.3964, "least_and_most_buckling_of_a_column_A": [0.03, 0.88], "volume_per_cation_site_A3": 27.13, "by_element": {"Al": {"coordination": 3.8, "bond_A": 1.915, "bader_charge_e": 2.48}, "Sr": {"coordination": 4.3, "bond_A": 2.494, "bader_charge_e": 1.43}, "Hf": {"coordination": 3.8, "bond_A": 2.059, "bader_charge_e": 2.27}, "N": {"coordination": 3.0, "bond_A": 1.961, "bader_charge_e": -2.16}}}, "gap_eV": {"r²SCAN+rVV10": 1.77, "HSE06": 2.47}}, "uniform_reversal": {"by the layered hexagonal structure": {"motion": "Each buckled layer flattens, and buckles the other way.", "barrier_meV_per_formula_unit": {"r²SCAN+rVV10": 186.7, "PBEsol": 150.8, "LDA": 147.6, "HSE06": 178.6}, "polarisation_uC_per_cm2": {"r²SCAN+rVV10": 97.4, "PBEsol": 97.1, "LDA": 98.3}, "steepest_slope_as_a_field_there_and_back_MV_per_cm": {"r²SCAN+rVV10": [32.8, 20.7], "PBEsol": [25.8, 16.4], "LDA": [24.7, 15.5]}, "reversed_state's_energy_meV_per_formula_unit": {"r²SCAN+rVV10": -4.2, "PBEsol": -5.5, "LDA": -5.4}, "r²SCAN+rVV10": {"anions'_mean_travel_against_the_cations_A": 1.079, "effective_charge_of_an_anion_over_that_travel_e": -3.06, "images": {"charge_switched_uC_per_cm2": [0.0, 1.0, 3.4, 8.1, 14.4, 24.8, 41.2, 64.6, 95.3, 120.4, 142.2, 158.5, 169.9, 178.9, 186.1, 191.3, 194.9], "energy_meV_per_formula_unit": [0.0, 3.7, 13.1, 32.6, 69.2, 114.7, 152.7, 175.7, 186.4, 176.5, 146.8, 108.5, 71.4, 41.0, 15.8, 0.3, -4.2], "largest_force_left_eV_per_A": 0.07}}, "top": {"r²SCAN+rVV10": {"a_A": 3.704, "c_A": 4.494, "c_over_a": 1.213, "mean_u": 0.4962, "least_and_most_buckling_of_a_column_A": [-0.06, 0.16], "volume_per_cation_site_A3": 26.7, "by_element": {"Al": {"coordination": 3.9, "bond_A": 1.954, "bader_charge_e": 2.47}, "Sr": {"coordination": 4.5, "bond_A": 2.463, "bader_charge_e": 1.41}, "Hf": {"coordination": 4.5, "bond_A": 2.116, "bader_charge_e": 2.33}, "N": {"coordination": 3.3, "bond_A": 2.019, "bader_charge_e": -2.17}}}, "gap_eV": {"r²SCAN+rVV10": 1.56, "HSE06": 2.15}}}}, "lowest_free_path_found": {"search": "PET-MAD relaxed 10 paths, towards 1 reversed state. The one that was kept, by its r²SCAN+rVV10 top, began as the route by the layered hexagonal structure, taken by single columns. It has 11 high summits in PET-MAD, of which r²SCAN+rVV10 refined 2.", "barrier_meV_per_formula_unit": {"r²SCAN+rVV10": 18.5, "r²SCAN": 15.3, "HSE06": 13.7}, "PET-MAD": {"deepest_well_on_the_way_under_both_polar_states_meV_per_formula_unit": 19}, "r²SCAN+rVV10": {"barrier_eV_per_cell": 0.89, "barrier_over_the_lowest_uniform_one": 0.1, "columns_at_the_top": {"under a fifth of the way": 12, "on their way": 2, "over four fifths of the way": 10}}, "top": {"r²SCAN+rVV10": {"a_A": 3.443, "c_A": 5.357, "c_over_a": 1.556, "mean_u": 0.4788, "least_and_most_buckling_of_a_column_A": [-0.81, 0.94], "volume_per_cation_site_A3": 27.5, "by_element": {"Al": {"coordination": 3.8, "bond_A": 1.907, "bader_charge_e": 2.48}, "Sr": {"coordination": 4.3, "bond_A": 2.514, "bader_charge_e": 1.44}, "Hf": {"coordination": 4.0, "bond_A": 2.064, "bader_charge_e": 2.28}, "N": {"coordination": 2.9, "bond_A": 1.957, "bader_charge_e": -2.17}}}, "gap_eV": {"r²SCAN+rVV10": 1.71, "HSE06": 2.39}}}, "changes": {"from": "AlN, stress-free", "the barrier to uniform reversal by the layered hexagonal structure, in meV per formula unit": {"r²SCAN+rVV10": -39.5, "PBEsol": -43.7, "LDA": -46.5, "HSE06": -45.0, "methods_agree_on_the_sign": "yes among these, but there is no value in r²SCAN"}, "the barrier on the lowest free path found, in meV per formula unit": {"r²SCAN+rVV10": -76.5, "r²SCAN": -76.1, "HSE06": -78.3, "methods_agree_on_the_sign": "yes among these, but there is no value in PBEsol and LDA"}, "the polarisation that reverses by the layered hexagonal structure, in μC/cm²": {"r²SCAN+rVV10": -37.6, "PBEsol": -36.7, "LDA": -37.7, "methods_agree_on_the_sign": "yes among these, but there is no value in r²SCAN"}}, "r²SCAN+rVV10_structure_at_the_top_by_the_layered_hexagonal_structure": {"cell_A": [[11.113, 0.0, 0.0], [0.0, 12.833, 0.0], [0.0, 0.0, 8.988]], "fractional_positions": {"Al": "0.9886 0.9993 0.9809; 0.1454 0.2373 0.9324; 0.9829 0.9710 0.4593; 0.1105 0.2497 0.5118; 0.9726 0.1628 0.7133; 0.1272 0.4022 0.7115; 0.9951 0.6488 0.2425; 0.9842 0.4903 0.4719; 0.9927 0.6496 0.7035; 0.3673 0.2004 0.2401; 0.5123 0.4324 0.2326; 0.5243 0.2926 0.4921; 0.5446 0.9490 0.2282; 0.5264 0.9034 0.7275; 0.8268 0.2581 0.9535; 0.6880 0.9536 0.4695; 0.8254 0.2644 0.4978; 0.6695 0.2150 0.7140; 0.8311 0.4239 0.7167; 0.6766 0.4994 0.9614; 0.8406 0.9065 0.2232; 0.6778 0.5042 0.4940; 0.8400 0.7331 0.4744; 0.6897 0.6656 0.7258", "Sr": "0.9855 0.1616 0.2268; 0.1540 0.3643 0.2173; 0.1810 0.9516 0.2273; 0.1730 0.9351 0.7243; 0.3519 0.0243 0.9904; 0.3627 0.0093 0.4640; 0.3451 0.1859 0.7046; 0.4968 0.4651 0.7351; 0.3069 0.4681 0.9851; 0.3233 0.6531 0.7139; 0.6714 0.0172 0.9653; 0.8513 0.7440 0.9749", "Hf": "0.9847 0.4882 0.9687; 0.1541 0.7485 0.9793; 0.1466 0.7480 0.4710; 0.5121 0.2779 0.9741; 0.5061 0.7396 0.9903; 0.3271 0.6503 0.2355; 0.3175 0.4221 0.4768; 0.5142 0.7423 0.4671; 0.6495 0.1702 0.2571; 0.8187 0.4119 0.2332; 0.6827 0.6513 0.2282; 0.8416 0.9078 0.7155", "N": "0.9760 0.9825 0.2455; 0.2021 0.1721 0.2294; 0.9637 0.1864 0.4973; 0.1155 0.3946 0.4824; 0.9711 0.0151 0.6826; 0.1292 0.2413 0.7134; 0.9843 0.1570 0.9427; 0.1129 0.3807 0.9457; 0.9761 0.5002 0.2242; 0.1491 0.7164 0.2307; 0.9874 0.6430 0.4703; 0.1337 0.9011 0.4674; 0.9837 0.4953 0.7161; 0.1322 0.7344 0.7203; 0.0236 0.6404 0.9738; 0.1261 0.9085 0.9764; 0.4630 0.0757 0.2318; 0.5149 0.2835 0.2302; 0.3538 0.2648 0.4602; 0.5229 0.4394 0.4653; 0.3967 0.9882 0.7296; 0.5276 0.2830 0.7285; 0.3270 0.2354 0.9782; 0.5283 0.4347 0.0012; 0.3407 0.4898 0.2434; 0.5092 0.7027 0.2297; 0.3315 0.7073 0.4621; 0.5372 0.8920 0.4200; 0.2792 0.4672 0.6819; 0.5391 0.7510 0.7230; 0.3294 0.6829 0.0005; 0.5173 0.8907 0.0331; 0.7037 0.9986 0.2547; 0.8014 0.2581 0.2197; 0.6656 0.2055 0.4956; 0.8262 0.4189 0.4786; 0.6730 0.9705 0.6788; 0.8273 0.2715 0.7279; 0.6748 0.1993 0.9621; 0.8181 0.4142 0.9709; 0.6675 0.4964 0.2353; 0.8472 0.7401 0.2452; 0.6831 0.6558 0.4711; 0.8393 0.8843 0.4735; 0.7015 0.5176 0.7208; 0.8430 0.7305 0.6996; 0.6652 0.6461 0.9760; 0.8506 0.9242 0.9647"}}, "notes_on_the_results": {"doubts": ["In r²SCAN, the reversed state of the route by the layered hexagonal structure had 1 of its 24 columns turn back. It ended with a mean buckling of 0.54 Å the reversed way, 2 columns flat, and its atoms 0.33 Å rms sideways from their sites.", "In PBEsol and LDA no saddle was found near the free path's top, so it has no value there.", "In PET-MAD the free path passes through a structure 19 meV per formula unit below both polar states. The barrier that is given counts from the start, and the climb out of that structure is larger."]}, "run_times": ["one route's r²SCAN+rVV10 relaxations and elastic bands in our DFT code, with starts and steps from PET-MAD (96 atoms): 2,193 s on 8 vCPUs (AMD EPYC 9755).", "a search for paths with PET-MAD, and its r²SCAN+rVV10 saddles in our DFT code, 2 runs (96 atoms): 3,027 to 8,272 s each on 16 vCPUs (AMD EPYC 9755).", "r²SCAN+rVV10 single points in our DFT code, with a search for lower electronic states and Bader charges (96 atoms): 1,527 s on 8 vCPUs (AMD EPYC 9755).", "the phases, bands and saddle relaxed again in r²SCAN, in our DFT code, with steps from PET-MAD (96 atoms): 230 s on 8 vCPUs (AMD EPYC 9755).", "r²SCAN single points in our DFT code, with a search for lower electronic states (96 atoms): 193 s on 8 vCPUs (AMD EPYC 9755).", "the phases, bands and saddle relaxed again in PBEsol, in our DFT code, with steps from PET-MAD (96 atoms): 798 s on 8 vCPUs (AMD EPYC 9755).", "PBEsol single points in our DFT code, with a search for lower electronic states (96 atoms): 46 s on 8 vCPUs (AMD EPYC 9755).", "the phases, bands and saddle relaxed again in LDA, in our DFT code, with steps from PET-MAD (96 atoms): 1,027 s on 8 vCPUs (AMD EPYC 9755).", "LDA single points in our DFT code, with a search for lower electronic states (96 atoms): 54 s on 8 vCPUs (AMD EPYC 9755).", "HSE06 single points in our DFT code, with a search for lower electronic states (96 atoms): 50 s on one H100.", "r²SCAN+rVV10 single points in our DFT code, with a search for lower electronic states and Berry phases (96 atoms): 1,020 s on 8 vCPUs (AMD EPYC 9755).", "PBEsol single points in our DFT code, with a search for lower electronic states and Berry phases (96 atoms): 264 s on 8 vCPUs (Intel Xeon 6975P-C).", "LDA single points in our DFT code, with a search for lower electronic states and Berry phases (96 atoms): 192 s on 8 vCPUs (AMD EPYC 9755)."]}